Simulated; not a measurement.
{"formula": "Rb2TlPaF8", "space_group": "I-4m2", "property": "band gap", "method": {"name": "HSE06, without phonons or spin–orbit coupling, but for the values that name the coupling", "program": "dft", "known_error": "In our three tests on gaps that end in an empty f level, HSE06 without spin–orbit coupling lay 0 to 1.1 eV above the measured optical gap."}, "notes": ["The change that spin–orbit coupling makes to the gap is from HSE06 made self-consistent with it.", "In our tests on five halides of Tl or Pb, HSE06's gap with the coupling was 0.4 to 1.0 eV narrower than the measured one.", "Coordinates of k are in the reciprocal axes of the conventional cell.", "The remaining notes are on the crystal's structure and ground state.", "Few compounds of Pa have been made, so a missing competing phase is likelier than usual."], "values": {"band_gap_eV": 4.89, "gap_type": "indirect", "valence_top_at": "zone-boundary point k = (0.5, 0.5, 0.5)", "conduction_bottom_at": "zone-boundary point k = (0, 0, 1)", "least_direct_gap_eV": 4.93, "least_direct_gap_at": "zone-boundary point k = (0.5, 0.5, 0.5)", "band_gap_with_spin_orbit_eV": 4.69, "least_direct_gap_with_spin_orbit_eV": 4.72}, "structure": {"cell": {"a": 6.173, "c": 12.199}, "sites": [["Rb", "2a", 0, 0, 0], ["Rb", "2c", 0, 0.5, 0.25], ["Tl", "2b", 0, 0, 0.5], ["Pa", "2d", 0, 0.5, 0.75], ["F", "16j", 0.2073, 0.2927, 0.855]], "relaxed_in": "r²SCAN", "starting_structure": "a calculated one from the Alexandria database"}, "ground_state": {"method": "r²SCAN", "program": "dft", "energy_above_hull_meV_per_atom": 5, "band_gap_eV": 3.82, "band_gap_with_spin_orbit_eV": 3.57, "magnetic_order": "none"}, "run_times": {"this_property": ["HSE06 single point with band energies, 2 runs (12 atoms): 25 s (16 k-points, bands at 3 k-points) and 39 s (3×3×3 k-mesh, bands at 4 k-points) on 16 vCPUs (Intel Xeon).", "HSE06+SOC single point with band energies (12 atoms, 16 k-points, bands at 3 k-points): 2.1 min on 16 vCPUs (Intel Xeon).", "Together these used 51 vCPU-minutes."]}}